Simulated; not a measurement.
{"formula": "Sc2IrGa", "space_group": "Fm-3m", "property": "plasma frequency and Fermi velocity", "method": {"name": "r²SCAN", "program": "The DFT code and BoltzTraP2 26.3.1", "known_error": "In our tests on 28 metals, its plasma frequencies missed the measured ones by 13% in the median and were mostly too high, most of all in the magnets Fe and FeSn, at 1.7 and 2.6 times the measured."}, "notes": ["BoltzTraP2 interpolated the bands from 256 irreducible k-points. The sums over the Fermi surface are at 300 K, without spin–orbit coupling. The plasma frequency is Drude's, unscreened. All electrons are taken to have one mean free path λ, which isn't calculated. Correlations that make electrons heavier are left out."], "values": {"plasma_frequency_eV": 4.5, "rms_fermi_velocity_1e5_m_per_s": 5.64, "resistivity_times_mean_free_path_1e-16_ohm_m2": 14.3}, "structure": {"cell": {"a": 6.548}, "sites": [["Sc", "8c", 0.25, 0.25, 0.25], ["Ir", "4a", 0, 0, 0], ["Ga", "4b", 0.5, 0.5, 0.5]], "relaxed_in": "r²SCAN", "starting_structure": "a calculated one from the Alexandria database"}, "ground_state": {"method": "r²SCAN", "program": "dft", "energy_above_hull_meV_per_atom": 39, "magnetic_order": "none"}, "notes_on_the_results": {"notes": ["On their own k-mesh, these sums have 0.43 states per eV and atom at the Fermi level.", "The remaining notes are on the crystal's structure and ground state.", "Another structure of this formula, one from OQMD in space group P4/mmm, lies 24 meV per atom below the crystal."]}, "run_times": {"this_property": ["r²SCAN single point with band energies, 5 runs (4 atoms, 9×9×9 k-mesh): from 3 s (bands at 45 k-points) to 13 s (bands at 320 k-points) on 4 vCPUs, summing to 39 s.", "BoltzTraP2, band interpolation and Boltzmann transport, 3 runs (4 atoms, 4 bands): from 7 s (45 irreducible k-points) to 9 s (256 irreducible k-points) on 4 vCPUs (Intel Xeon), summing to 25 s.", "Together these used 4.3 vCPU-minutes."]}}